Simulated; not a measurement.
{"fragment": "F", "formula": "F", "face": "Ru(0001)", "about": "Part of a network of reactions for the thermal atomic layer deposition of Ru on itself. The slab was cut from the crystal at rev-vdW-DF2's lattice (a = 2.711, c = 4.276 Å), and is 6.4 Å thick, with its lowest 50% of atoms held. In rev-vdW-DF2's tests of this slab with Cl, CO and an adatom, a finer k-mesh than the energies' moved an energy of adsorption by up to 0.01 eV (0.5%), a wider cell (where the site was the same) by 0.01 eV (0.6%), and more held layers by 0.07 eV (3.3%), where the percentages are of those energies' mean size.", "method": "Plane-wave PAW DFT. rev-vdW-DF2 made the structures and vibrations, from starts that learned potentials proposed, and r²SCAN+rVV10, optB88-vdW and RPBE are single points on those structures. optB88-vdW is close kin to rev-vdW-DF2, so their agreement shows little, and RPBE has no dispersion, so it binds large fragments too weakly. A star marks what is adsorbed. Each fragment is alone in its cell on a clean face, where a film that grows is crowded and rough. Energies are electronic, with no zero-point energy unless they say so. The slab is Ru64, with its lowest 32 atoms held, in a cell of 1.02 nm² by 22.5 Å, with a dipole correction. Its k-mesh is 2×2 shifted for structures and 3×3 shifted for energies, which are extrapolated from a Gaussian smearing of 0.2 eV. Each energy had a search for lower electronic states. rev-vdW-DF2's also tested for a magnet, and the other methods have spin only where it found one. Free molecules and solids were relaxed in rev-vdW-DF2 too, in cells and meshes of their own, and each method has one cutoff for them and the slab. Atoms count as bonded within 1.22 times the sum of their covalent radii plus 0.1 Å, and hollows of different stacking aren't told apart. Wavenumbers are with the slab held still, so by the reduced mass the stretch of a bond to one of its atoms is too low, by up to about half where that atom is much the lighter.", "search": "The learned potential PET-MAD relaxed 32 starts, which were made by docking it at random sites. Another learned potential relaxed 48 more starts. DFT relaxed 4 of the proposed structures.", "known_errors": ["Against 9 binding energies of H, O and small molecules on Ru, Rh and Ir, derived from measurements, the mean absolute error was 0.33 eV (29% of the mean size) in rev-vdW-DF2, 0.49 (43%) in r²SCAN+rVV10, 0.33 (29%) in optB88-vdW and 0.29 (25%) in RPBE. In rev-vdW-DF2, all of them were too strong. RPBE's error is mostly that of NH₃ and two alkanes, which it binds too weakly or not at all. In rev-vdW-DF2, 7 differences between them of over 0.2 eV (0.61 on average) were 25% off, and 100% had the right sign. So rev-vdW-DF2 missed our pass mark (0.2 eV and 25%, with differences under 50% off and 85% right in sign). Trends between faces are barely tested. No measured case had a halogen, a precursor or a large ligand, or was on Mo or a compound.", "A random 75 early fragments were searched again, about three times as hard and from another seed. In rev-vdW-DF2 that found a state over 0.1 eV lower (3% of a mean formation energy) in 6 of them, by at most 0.8 eV. The larger ones among them had had about 50 to 65 starts on PET-MAD, where later ones have 112."], "adsorption_energy_eV": {"reaction": "F(g) → F*", "unpaired_electrons_in_the_gas": 1, "rev-vdW-DF2": -4.28, "r²SCAN+rVV10": -4.22, "optB88-vdW": -4.25, "RPBE": -3.74, "range": "0.54 eV, 13% of their mean size (0.06 eV without RPBE)", "signs": "agree"}, "formation_energy_eV": {"reaction": "HF(g) → F* + 0.5 H2(g)", "rev-vdW-DF2": -0.39, "r²SCAN+rVV10": -0.55, "optB88-vdW": -0.46, "RPBE": -0.06, "range": "0.49 eV, 134% of their mean size (0.16 eV without RPBE)", "signs": "agree"}, "desorption": {"about": "Whole, by detailed balance with an ideal gas, assuming that every collision sticks with no barrier, on 15 sites a nm². It may react sooner. The adsorbate's atoms vibrate harmonically on a rigid slab, with imaginary modes and those under 50 cm⁻¹ raised to that, which understates the entropy of what is loosely bound.", "°C": [200, 300, 400], "rev-vdW-DF2_zero_point_change_on_adsorbing_eV": 0.04, "free_energy_of_adsorption_at_10_Pa_eV": {"rev-vdW-DF2": [-3.29, -3.09, -2.89], "r²SCAN+rVV10": [-3.23, -3.03, -2.82], "optB88-vdW": [-3.26, -3.06, -2.86], "RPBE": [-2.75, -2.55, -2.34]}, "log10_rate_constant_per_s": {"rev-vdW-DF2": [-30.8, -22.9, -17.4], "r²SCAN+rVV10": [-30.1, -22.4, -17.0], "optB88-vdW": [-30.5, -22.7, -17.2], "RPBE": [-25.0, -18.2, -13.4], "range": [5.8, 4.7, 4.0], "range_without_RPBE": [0.7, 0.5, 0.4]}}, "in_rev-vdW-DF2": {"bonded": "F to 3 Ru", "bonds_to_the_slab_Å": {"F1–Ru(s)": [2.25, 2.27, 2.27]}, "bader_charge_e": -0.64, "work_function_eV": {"clean": 5.3, "with_it": 5.42}, "d_band_centre_of_the_bonded_atoms_when_clean_eV": -1.46, "largest_move_of_a_slab_atom_Å": 0.04, "wavenumbers_cm-1": "119 129 350", "poses_and_their_eV_above_it_on_the_structures_mesh": [["F to 3 Ru", 0.0], ["F to 3 Ru", 0.09], ["F to 1 Ru", 0.17]], "structure_Å": "F1 0.00 0.00 1.65; Ru(s) 1.37 0.77 0.00; Ru(s) 0.02 -1.56 0.00; Ru(s) -1.32 0.77 0.00"}, "run_times": ["a search for a fragment's poses with the learned potential PET-MAD (65 atoms): 40 s on 16 vCPUs (AMD EPYC).", "relaxations with a learned potential, and not DFT (65 atoms): 2 s on one shared H100.", "rev-vdW-DF2 relaxation of a slab, 5 runs (64 to 65 atoms): 29 to 96 s each on 16 vCPUs (AMD EPYC).", "rev-vdW-DF2 single point on a slab, with a search for lower electronic states, 3 runs (64 to 65 atoms): 16 to 348 s each on 16 vCPUs (AMD EPYC).", "r²SCAN+rVV10 single point on a slab, with a search for lower electronic states, 2 runs (64 to 65 atoms): 130 to 156 s each on 16 vCPUs (AMD EPYC).", "optB88-vdW single point on a slab, with a search for lower electronic states, 2 runs (64 to 65 atoms): 32 to 56 s each on 16 vCPUs (AMD EPYC).", "RPBE single point on a slab, with a search for lower electronic states, 2 runs (64 to 65 atoms): 24 to 43 s each on 16 vCPUs (AMD EPYC).", "rev-vdW-DF2 force constants of an adsorbate by finite differences in the DFT code (65 atoms): 86 s on 16 vCPUs (AMD EPYC)."]}